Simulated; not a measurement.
{"property": "capture of carriers at a defect's level", "host": "α-Al₂O₃", "formula": "Al2O3", "space_group": "R-3c", "defect": "Mg on a site of Al next to an interstitial Cu", "symbol": "Mg_Al–Cu_i", "level": "(+1/0)", "series": ["Capture at the levels of Mg_Al–Cu_i in α-Al₂O₃", "Capture at the (+1/0) level of Mg_Al in α-Al₂O₃, alone and with a neighbouring defect", "Capture at the (+1/0) level of Cu_i in α-Al₂O₃, alone and with a neighbouring defect"], "method": "Every value is calculated by DFT, and not measured, in our plane-wave PAW DFT code. Each is under its method's name: the screened hybrid HSE06; DD-r²SCAN, which is r²SCAN with a share of 1/ε∞ = 0.322 of unscreened exact exchange; the middle-range hybrid HISS; or plain r²SCAN, whose gap is too narrow. The cell has 190 sites, on r²SCAN's lattice, with one mean-value k-point and smooth cutoffs centred on 510 eV (HSE06 and HISS) and 540 eV (DD-r²SCAN and r²SCAN). Each charge's start came from a search of many sites, shapes and spins in r²SCAN and HSE06, on an earlier build. HSE06 relaxed those starts. To find two states that a downhill path joins, one charge's structure is then given the other charge and relaxed. Each method relaxed both states at those spins, and followed each along the line through the minima, with closed shells kept unpolarised. Lower electronic states were searched for at both minima's structures, and not at the other points. The points take a looser SCF tolerance than the default, which moved a test's energy by under 0.2 meV. Where the carrier leaves its orbital on the defect, the difference of the two curves is extended as a straight line. Levels have Kumagai and Oba's correction (Phys. Rev. B 89, 195205), and count from that method's own band edges. The ions beyond the cell are added, as a second vibration that a point charge displaces, to the relaxation energies, Huang–Rhys factors, light, barriers and cross-sections. Cross-sections follow Alkauskas, Yan and Van de Walle (Phys. Rev. B 90, 075202), on each method's anharmonic curves. All take HSE06's electron–phonon coupling with the bands within 26 meV of the edge, uncorrected for the cell's charge, and a point charge's Sommerfeld factor at HSE06's harmonic mean mass. That analysis is by our own code. There is no spin–orbit coupling, dispersion term, vibrational entropy or narrowing of the gap by vibrations.", "lab_check": {"result": "This kind missed most of the marks that were set before it was compared with measurements. Only its levels passed. The figures are HSE06's, mostly for Si, Ge and GaN, and no gate oxide or silicon nitride was checked.", "levels": "Passed in HSE06 and DD-r²SCAN, and missed in the other two. 55 of 57 were found, and missed by 0.13 eV on average (10% of the gap), and by up to 0.67. DD-r²SCAN's missed by 0.13, HISS's by 0.18 and r²SCAN's by 0.28. Differences within a host missed by 0.14 eV, which is 90% of their mean size, though those over 0.2 eV had the right sign in 93% of pairs. The only three in oxides (Ga₂O₃ and ZnO) were all about 0.4 eV too shallow (34 to 71% of their depth). HSE06's gaps of GaN and AlN are 8% too narrow, and the other hybrids' 5 to 16% too wide. Oxides' gaps may be further off.", "relaxation_energies": "Missed. 20 were too large by 0.17 eV on average (53% of the measured mean), as an offset and not a factor, and the other hybrids' were larger still. In GaN about 0.07 eV of that comes from how the measured ones are defined. Changes within a host were good to 28%, and those over 0.1 eV had the right sign in 96% of pairs. Ten phonon energies were 37% too low, largely as they leave out the ions beyond the cell.", "light": "Missed. All 16 energies were too low, by 0.45 eV on average (17%; DD-r²SCAN's missed by 12% and HISS's by 11%) and by up to 1.3 in ZnO, though changes over 0.2 eV within a host all had the right sign. Ten widths in GaN were within 11% on average, but their order was unreliable.", "cross_sections": "Missed badly. 30 of 44 got a value. The 16 that release under three times their relaxation energy were off by a median factor of 10, and by up to 10⁵. The other 14 were off by a median factor of about 6,000, and by up to 10¹⁰ or more, nearly all too low, as were all 7 at attractive centres.", "barriers": "Missed. The cross-sections' own had a value for only 11, which missed by 0.02 eV on average, or as much as their size. Of the 16 classical barriers on the curves, 8 were under 0.1 eV, and the rest were 0.12 to 2.3 eV. So a high barrier or a small cross-section here doesn't show that the real capture is slow."}, "known_error": "A random sample, of 69 levels of 25 defects, was repeated in HSE06 in a cell about twice as large, at one k-point. In gaps over 2 eV the levels moved by 0.3% of the gap on average, the relaxation energies by 1.5% of their mean and the barriers by 5% of theirs. In narrower gaps those were 1.3%, 7% and 27%, the last mostly in a few cases. Cross-sections typically moved under twofold, but at worst by over 10⁵ (in Ge). By the later, fuller set of those repeats, about one in nine distances between the minima, and one in seven Huang–Rhys factors, moved by 10% or more. Searching 26 crossings in all coordinates changed their barriers by about 20% of their mean, and lowered 5 by over 0.1 eV. In a small cell, VASP's HSE06 repeated 172 sums of the two relaxation energies to 0.3% of their mean in the wider gaps, and to 0.5% in the narrower. In one more it ended in another electronic state, and was 55% higher. A barrier that rests on an extended curve is rough. Searching 61 defects again, with three times the random moves, found a lower state at 7 of their 183 stable charges (4%).", "definitions": "Q is the mass-weighted distance along the straight line from the higher charge's minimum (x = 0) to the lower's (x = 1). A charge's relaxation energy is its energy at the other's structure above its own minimum. Its phonon energy is from the cell's curvature along Q about that minimum, and its Huang–Rhys factor counts the phonons in its relaxation. A barrier on the curves is the least classical energy at which the two states meet, with the carrier at its band's edge. Tunnelling or a crossing off the line can make a real activation energy far lower, and a repulsive centre's field adds to it. Marcus's is (released − λ)²/4λ, for the mean relaxation energy λ, where the two are within twofold. A capture is inverted if it releases more than the final charge's relaxation energy. Light's energies are vertical ones, between the level and that band's edge. They're given where they lie in the gap and both charges keep the carrier on the defect, and don't show that it glows. A width is at half height, for a Gaussian. It takes one vibration along the line for all those in the cell, and so is narrower than they would give wherever soft and stiff ones both take part. A cross-section is for direct capture by many phonons alone, into one final structure, and is the coefficient over √(3kT/m), with the density-of-states mass. It leaves out capture through excited or hydrogen-like states, other vibrations, Auger capture and light, so a real one can be far larger. The carrier is taken to be in its band, though many oxides trap holes by themselves. A host's atom between the sites, with an empty site beside it, has sometimes just swung aside by about 1 Å, with its bonds whole. A small v is a vacancy.", "notes_with_values_in_HSE06_unless_they_name_another_method": ["Some of these results are doubtful; see the notes after them."], "band_gap_eV": {"HSE06": 8.11, "DD-r²SCAN": 10.15, "HISS": 9.45, "r²SCAN": 7.15}, "level_above_valence_band_eV": {"HSE06": 3.31, "DD-r²SCAN": 4.62, "HISS": 3.89, "r²SCAN": 2.59}, "distance_between_the_minima_u½Å": {"HSE06": 1.41, "DD-r²SCAN": 1.36, "HISS": 1.44, "r²SCAN": 1.33}, "longest_move_of_an_atom_Å": {"HSE06": 0.13, "DD-r²SCAN": 0.16, "HISS": 0.13, "r²SCAN": 0.15}, "part_of_each_relaxation_energy_from_ions_beyond_the_cell_eV": 0.39, "states": [{"charge": 1, "net_spin_μB": 1, "structure_in_HSE06": "One Cu lies between the sites, with 6 O at 1.94 to 2.08 Å, 1 Mg at 2.20 Å and 1 Al at 2.26 Å. One Mg lies 0.30 Å from a 6-fold site of Al, with 6 O at 1.91 to 2.08 Å, 1 Cu at 2.20 Å and 1 Al at 2.45 Å. Those two atoms are 2.20 Å apart.", "relaxation_energy_eV": {"HSE06": 1.43, "DD-r²SCAN": 1.55, "HISS": 1.52, "r²SCAN": 1.32}, "phonon_energy_meV": {"HSE06": 68, "DD-r²SCAN": 74, "HISS": 70, "r²SCAN": 69}, "Huang_Rhys_factor": {"HSE06": 19.0, "DD-r²SCAN": 19.0, "HISS": 20.0, "r²SCAN": 17.0}}, {"charge": 0, "net_spin_μB": 0, "structure_in_HSE06": "One Cu lies between the sites, with 6 O at 2.07 to 2.08 Å, 1 Mg at 2.15 Å and 1 Al at 2.19 Å. One Mg lies on a 6-fold site of Al, with 6 O at 1.94 to 2.09 Å, 1 Cu at 2.15 Å and 1 Al at 2.48 Å. Those two atoms are 2.15 Å apart.", "relaxation_energy_eV": {"HSE06": 1.5, "DD-r²SCAN": 1.56, "HISS": 1.6, "r²SCAN": 1.38}, "phonon_energy_meV": {"HSE06": 68, "DD-r²SCAN": 72, "HISS": 69, "r²SCAN": 68}, "Huang_Rhys_factor": {"HSE06": 20.0, "DD-r²SCAN": 20.0, "HISS": 21.0, "r²SCAN": 18.0}}], "electron_capture": {"reaction": "Mg_Al–Cu_i(+1) + e⁻ → Mg_Al–Cu_i(0)", "centre": "attractive", "energy_released_eV": {"HSE06": 4.81, "DD-r²SCAN": 5.53, "HISS": 5.55, "r²SCAN": 4.56}, "barrier_on_the_curves_eV": {"DD-r²SCAN": "over 2.5", "HISS": "over 2.5"}, "Marcus's_barrier_eV": {"HSE06": 1.9, "DD-r²SCAN": "over 2.5", "HISS": "over 2.5", "r²SCAN": 1.91}, "emitted_light_eV": {"HSE06": 3.31, "DD-r²SCAN": 3.97, "HISS": 3.95, "r²SCAN": 3.18}, "its_width_at_0_K_eV": {"HSE06": 0.81, "DD-r²SCAN": 0.84, "HISS": 0.84, "r²SCAN": 0.78}, "absorbed_light_that_frees_the_carrier_eV": {"HSE06": 6.24, "DD-r²SCAN": 7.07, "HISS": 7.07, "r²SCAN": 5.88}, "doubts_on_the_cross_section": "In HSE06 the capture releases over three times its relaxation energy, where one vibration gives far too little, and other routes usually take over. An attractive centre often captures much faster through its hydrogen-like states.", "direct_multiphonon_cross_section_at_300_K_cm²": {"HSE06": "under 1e-24", "DD-r²SCAN": "under 1e-24", "HISS": "under 1e-24", "r²SCAN": "under 1e-24"}, "in_HSE06": {"coupling_eV_per_u½Å": 0.0056, "coupling_taken_at": "Mg_Al–Cu_i(+1)", "Sommerfeld_factor_at_300_K": 10.0}}, "hole_capture": {"reaction": "Mg_Al–Cu_i(0) + h⁺ → Mg_Al–Cu_i(+1)", "centre": "neutral", "energy_released_eV": {"HSE06": 3.31, "DD-r²SCAN": 4.62, "HISS": 3.89, "r²SCAN": 2.59}, "barrier_rests_on_an_extended_curve_in": "HSE06, DD-r²SCAN, HISS and r²SCAN", "Marcus's_barrier_eV": {"HSE06": 0.58, "DD-r²SCAN": 1.52, "HISS": 0.87, "r²SCAN": 0.29}, "emitted_light_eV": {"HSE06": 1.88, "DD-r²SCAN": 3.08, "HISS": 2.37, "r²SCAN": 1.27}, "its_width_at_0_K_eV": {"DD-r²SCAN": 0.82, "r²SCAN": 0.74}, "absorbed_light_that_frees_the_carrier_eV": {"HSE06": 4.81, "DD-r²SCAN": 6.18, "HISS": 5.5, "r²SCAN": 3.97}, "doubts_on_the_cross_section": "The coupling along the line is very weak, as it is where symmetry forbids it, so other vibrations, or a band just past the edge, may carry the capture.", "direct_multiphonon_cross_section_at_300_K_cm²": {"HSE06": 3.2e-23, "DD-r²SCAN": "under 1e-24", "HISS": "under 1e-24", "r²SCAN": 2.4e-21}, "in_HSE06": {"coupling_eV_per_u½Å": 0.0004, "coupling_taken_at": "Mg_Al–Cu_i(+1)", "Sommerfeld_factor_at_300_K": 1.0, "coefficient_at_300_K_cm³_per_s": 2.6e-16, "cross_section_cm²": {"150 K": 2.4e-23, "450 K": 7.6e-23}, "its_activation_energy_near_300_K_eV": 0.04}}, "agreement_between_methods": {"the_level_lies": {"in the gap's lower half": "HSE06, DD-r²SCAN, HISS and r²SCAN"}, "the_lower_barrier_on_the_curves_is": {"the hole's": "HSE06, DD-r²SCAN, HISS and r²SCAN"}, "the_electron's_capture_is": {"inverted": "HSE06, DD-r²SCAN, HISS and r²SCAN"}, "the_hole's_capture_is": {"inverted": "HSE06, DD-r²SCAN, HISS and r²SCAN"}, "range_of_λ_among_the_hybrids_as_percent_of_its_mean": 6}, "atoms_in_HSE06": {"orbital_that_takes_the_carrier": "By Löwdin's projections at x = 0.5 and one k-point, which can make like atoms differ, it has 67% on Cu1 (mostly d), 8% on O4 (mostly p), 7% on O5 (mostly p), 7% on O6 (mostly p) and 7% on O7 (mostly p), and 0% on the half of the atoms that is furthest from the defect.", "bonds_and_near_distances_that_change_most_Å_from_+1_to_0": ["O4–Cu1 1.943 → 2.074", "O4–Al2 2.074 → 1.944", "O5–Cu1 1.949 → 2.074", "O6–Cu1 1.954 → 2.077", "O6–Al3 2.064 → 1.940", "O7–Cu1 1.959 → 2.077"], "columns": "atom | place at x = 0, in Å from the defect's middle | move to x = 1, in Å | moments at x = 0 and 1, in μB | Bader charges likewise", "nearest_atoms": ["Cu1 | -0.01 0.00 1.10 | 0.00 0.00 0.01 | 0.70 0.00 | 1.12 0.57", "Mg1 | 0.01 0.00 -1.10 | -0.03 0.00 0.06 | 0.00 0.00 | 1.72 1.72", "O1 | 0.79 -1.30 -2.26 | -0.01 0.00 0.02 | 0.00 0.00 | -1.72 -1.72", "O2 | 0.72 1.35 -2.26 | -0.01 -0.01 0.01 | 0.00 0.00 | -1.72 -1.72", "O3 | -1.53 -0.04 -2.25 | 0.00 0.00 0.00 | 0.00 0.00 | -1.72 -1.72", "O4 | -0.78 1.49 0.11 | -0.03 0.11 -0.07 | 0.07 0.00 | -1.60 -1.67", "O5 | -0.94 -1.40 0.10 | -0.06 -0.09 -0.06 | 0.07 0.00 | -1.61 -1.67", "O6 | 0.73 -1.42 2.22 | 0.04 -0.10 0.07 | 0.07 0.00 | -1.62 -1.68", "O7 | 0.84 1.35 2.23 | 0.07 0.08 0.06 | 0.07 0.00 | -1.62 -1.68", "O8 | 1.75 -0.10 0.03 | 0.01 -0.01 0.01 | 0.00 0.00 | -1.67 -1.67", "O9 | -1.71 0.07 2.31 | -0.01 0.01 -0.03 | 0.00 0.00 | -1.68 -1.68", "Al1 | -0.05 0.00 3.36 | 0.03 0.00 -0.07 | 0.00 0.00 | 2.58 2.57", "Al2 | 0.01 2.76 -1.33 | -0.02 -0.01 0.02 | 0.00 0.00 | 2.59 2.59", "Al3 | -0.04 -2.78 3.56 | 0.02 0.01 -0.02 | 0.00 0.00 | 2.59 2.59"]}, "curves_in_HSE06": {"columns": "x | Q in u½Å | the cell's energy in eV above its own minimum, of Mg_Al–Cu_i(+1) | of Mg_Al–Cu_i(0). Brackets mark a point that the curve leaves out, as one charge's electrons are changing their state there or before it, and a dash one that wasn't obtained.", "points": ["-1.46 | -2.05 | 2.616 | 6.955", "-1.09 | -1.53 | 1.412 | 4.954", "-0.72 | -1.02 | 0.610 | 3.342", "-0.36 | -0.51 | 0.146 | 2.056", "0.00 | 0.00 | 0.000 | 1.103", "0.25 | 0.35 | 0.068 | 0.617", "0.50 | 0.70 | 0.270 | 0.273", "0.75 | 1.06 | 0.599 | 0.068", "1.00 | 1.41 | (1.038) | 0.000", "1.36 | 1.91 | (1.749) | 0.139", "1.74 | 2.46 | – | 0.601", "2.13 | 3.01 | – | 1.403", "2.54 | 3.58 | – | 2.606"]}, "host_crystal": {"primitive_cell_Å": ["-4.7596 0.0000 0.0000", "2.3798 -4.1219 0.0000", "-2.3798 1.3740 4.3321"], "supercell_matrix": [[-2, -3, -1], [0, 2, -1], [3, 0, -1]], "nearest_image_Å": 12.7, "means_over_directions_in_r²SCAN": {"optical_permittivity": 3.1, "static_permittivity": 10.1, "mean_longitudinal_optical_phonon_meV": 108}, "masses_of_one_band_and_valley_in_HSE06": {"electron": {"density_of_states": 0.38, "harmonic_mean": 0.38}, "hole": {"density_of_states": 2.1, "harmonic_mean": 0.9}}}, "notes_on_the_results": {"notes_with_values_in_HSE06_unless_they_name_another_method": ["In HSE06 and HISS the carrier changes its orbital on the defect between the minima. The curves keep to one orbital, so barriers beyond that change are less sure."]}, "run_times": ["HSE06 relaxation and search for lower electronic states in our DFT code, 3 runs (191 atoms): 21 to 28 s each on one H100.", "HSE06 in our DFT code: both charges' relaxations, the points of both curves, and the searches for lower electronic states (191 atoms): 165 s on one H100.", "HSE06 relaxation of the perfect supercell, and band edges in the primitive cell, in our DFT code (190 atoms): 22 s on one H200.", "HSE06 electron–phonon couplings with the band edges in our DFT code (191 atoms): 98 s on one H100.", "DD-r²SCAN in our DFT code: both charges' relaxations, the points of both curves, and the searches for lower electronic states (191 atoms): 247 s on one H100.", "DD-r²SCAN relaxation of the perfect supercell, and band edges in the primitive cell, in our DFT code (190 atoms): 14 s on one H200.", "HISS in our DFT code: both charges' relaxations, the points of both curves, and the searches for lower electronic states (191 atoms): 225 s on one H100.", "HISS relaxation of the perfect supercell, and band edges in the primitive cell, in our DFT code (190 atoms): 28 s on one H200.", "r²SCAN in our DFT code: both charges' relaxations, the points of both curves, and the searches for lower electronic states (191 atoms): 718 s on 32 vCPUs (Intel Xeon 6975P-C).", "r²SCAN relaxation of the perfect supercell, and band edges in the primitive cell, in our DFT code (190 atoms): 12 s on 32 vCPUs (AMD EPYC)."]}